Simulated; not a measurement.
{"material": "amorphous Al₆₁Ta₃₀Zr₉ oxide", "family": "amorphous high-κ oxides", "design": {"base": "Al", "second": "Zr", "second_percent": 9, "third": "Ta", "third_percent": 30, "fourth": null, "fourth_percent": 0, "nitrogen": 0}, "nominal_atomic_percent": {"Al": 21.44, "O": 64.85, "Ta": 10.54, "Zr": 3.16}, "method": "One cell of this glass, which learned potentials quenched from the melt and DFT then relaxed. One cell's values scatter about the glass's. Springs kept the hot anions from pairing. So fast a quench leaves more disorder than a real glass has, and the composition may really crystallise or unmix. VASP then calculated the cells in r²SCAN+rVV10 at one k-point, without spin. A cell counts as relaxed if no force is over 0.15 eV/Å. A learned potential proposes how the ions follow a strain or a field, and directions in which it slides are pinned. That can leave one cell's modulus a fifth too high. The moduli are Voigt's averages, an upper bound. Neighbours are counted within 1.32 times the cation's usual distance to its three nearest anions, and their means are over the cations. The mean bond length averages each kind of bond's median. The formation energy is from the elements' crystals and molecules, whose runs had their own cutoff and k-meshes, with no correction. The electrons' responses are plain r²SCAN's. The spectrum is of independent electrons on a finer mesh, with the empty bands raised by HSE06's shift. Tauc's line is fitted where α is 30,000 to 200,000 per cm, and no gap is given where it ends well below the cells' lowest transitions. The index is at 633 nm, from ε∞ in a finite field, with that spectrum's dispersion.", "check_against_measurements": {"summary": "Against measurements on dense films and bulk glasses of oxides and oxynitrides, this method's mean error, and its root-mean-square error in a change, were: density 1% low and 5% (45 cases); Young's modulus 18% low and 21% (29 cases); index 1% high and 3% (34 cases); dielectric constant κ 3% low and 37% (76 cases); Tauc gap 13% low and 23% (31 cases, and 1 with no value). Over amorphous materials of all sorts, they were 1% high and 2% for 50 bond lengths, and 1% high and 13% for 53 coordination numbers. No formation energy or thermal conductivity was compared.", "properties": {"density": {"bar": "met", "least_change_taken_as_resolved": "12%"}, "Young's modulus": {"bar": "missed, with an error in a change of 21% (23% among films), against a bar of 11% and 64% for predicting no change", "least_change_taken_as_resolved": "26%"}, "refractive index": {"bar": "missed, with an error in a change of 4.1% among films, against a bar of 3.5% and 19% for predicting no change", "least_change_taken_as_resolved": "7%"}, "dielectric constant κ": {"bar": "missed, with an error in a change of 37% (45% among films), against a bar of 15% and 90% for predicting no change", "least_change_taken_as_resolved": "57%"}, "Tauc gap": {"bar": "missed, with an error in a change of 23%, against a bar of 9% and 39% for predicting no change", "least_change_taken_as_resolved": "26%"}, "mean bond length": {"bar": "missed, with an error in a change of 2.7% among films, against a bar of 2% and 22% for predicting no change", "least_change_taken_as_resolved": "4%"}, "mean coordination number": {"bar": "missed, with an error in a change of 13% (15% among films), against a bar of 10% and 69% for predicting no change", "least_change_taken_as_resolved": "17%"}}}, "atoms_in_the_cell": {"Al": 21, "O": 65, "Ta": 11, "Zr": 3}, "density_g_per_cm3": 5.185, "youngs_modulus_gpa": 87.026, "mean_coordination": 4.971, "mean_bond_length_angstrom": 1.897, "formation_energy_ev_per_atom": -3.154, "static_dielectric_constant": 12.206, "refractive_index": 1.865, "tauc_gap_ev": 4.834, "bulk_modulus_gpa": 78.612, "shear_modulus_gpa": 33.077, "electronic_dielectric_constant": 3.381, "hse06_gap_between_levels_at_gamma_ev": 4.332, "failures": [], "structure_from_the_learned_potential": {"cubic_cell_side_angstrom": 10.768, "positions_angstrom": {"Al": [[8.214, 7.613, 7.269], [4.809, 1.493, 9.471], [1.017, 9.654, 0.295], [8.977, 7.285, 10.252], [4.039, 10.042, 0.767], [6.681, 5.46, 8.76], [6.735, 2.774, 6.883], [6.073, 3.768, 0.836], [0.173, 6.732, 1.101], [2.987, 3.98, 10.231], [10.459, 6.52, 6.336], [5.637, 9.157, 8.889], [6.333, 3.399, 4.185], [7.975, 7.783, 1.991], [8.636, 3.195, 2.063], [7.771, 2.924, 9.753], [10.764, 4.981, 9.001], [2.032, 1.71, 0.69], [9.478, 8.618, 4.503], [0.103, 9.179, 8.228], [2.683, 9.799, 8.115]], "O": [[6.042, 2.487, 2.592], [3.891, 4.5, 8.725], [7.88, 3.668, 0.603], [8.645, 6.039, 6.426], [4.873, 10.659, 2.186], [7.702, 1.239, 6.69], [8.585, 1.524, 2.682], [3.1, 3.236, 6.416], [1.146, 5.75, 2.149], [3.972, 8.318, 0.713], [5.326, 2.032, 7.848], [2.307, 3.498, 1.134], [3.255, 5.649, 0.251], [6.47, 8.332, 7.208], [6.026, 5.182, 10.383], [7.561, 6.712, 3.81], [0.599, 5.39, 7.306], [5.088, 7.624, 4.944], [3.123, 6.276, 6.703], [9.735, 8.816, 9.594], [5.539, 7.499, 9.578], [10.292, 3.636, 2.025], [5.374, 4.854, 4.449], [1.029, 1.515, 2.276], [1.547, 4.171, 9.188], [10.258, 0.086, 7.884], [7.299, 0.054, 1.076], [10.163, 6.991, 4.671], [6.201, 7.219, 1.839], [8.379, 8.947, 5.889], [6.96, 10.677, 4.334], [5.034, 4.883, 1.862], [5.531, 2.335, 5.386], [8.688, 1.434, 9.59], [10.573, 6.281, 10.116], [7.138, 10.114, 8.603], [9.177, 6.689, 1.301], [5.167, 10.571, 6.255], [10.611, 9.987, 4.526], [6.066, 2.395, 10.404], [7.791, 8.434, 0.291], [2.34, 3.919, 3.727], [7.203, 3.804, 8.31], [3.452, 2.231, 10.314], [7.534, 3.815, 5.567], [2.577, 0.836, 5.325], [5.784, 5.862, 7.284], [0.585, 2.245, 7.126], [8.04, 6.652, 8.853], [2.419, 10.713, 0.758], [3.679, 6.647, 2.956], [10.247, 10.546, 0.772], [10.259, 4.389, 4.554], [3.227, 0.685, 7.968], [1.51, 9.379, 9.372], [7.747, 4.194, 3.204], [4.842, 10.462, 9.959], [0.84, 1.646, 10.115], [9.659, 3.633, 9.077], [0.882, 8.263, 1.241], [10.081, 7.856, 7.361], [1.425, 9.516, 6.9], [4.071, 8.73, 7.9], [10.674, 1.735, 4.458], [8.825, 9.064, 2.924]], "Ta": [[0.617, 3.126, 3.421], [8.599, 5.23, 4.667], [6.515, 0.619, 2.626], [4.036, 1.453, 6.366], [2.562, 4.622, 7.471], [7.02, 10.35, 6.281], [10.468, 1.872, 8.737], [4.892, 6.74, 0.399], [4.779, 7.285, 6.749], [5.5, 6.404, 3.517], [2.819, 5.063, 2.248]], "Zr": [[8.415, 10.235, 10.259], [0.717, 0.489, 5.985], [10.124, 0.231, 2.743]]}}, "structure_relaxed_by_dft": {"cubic_cell_side_angstrom": 10.742, "positions_angstrom": {"Al": [[8.211, 7.585, 7.272], [4.74, 1.471, 9.381], [1.027, 9.613, 0.322], [8.973, 7.258, 10.242], [4.058, 10.015, 0.783], [6.658, 5.45, 8.745], [6.747, 2.797, 6.845], [6.012, 3.686, 0.81], [0.186, 6.673, 1.143], [2.944, 3.969, 10.218], [10.451, 6.516, 6.309], [5.63, 9.117, 8.906], [6.318, 3.434, 4.134], [7.933, 7.753, 1.979], [8.604, 3.211, 2.033], [7.723, 2.888, 9.712], [10.728, 4.974, 8.979], [2.026, 1.684, 0.685], [9.418, 8.602, 4.481], [0.11, 9.179, 8.206], [2.687, 9.826, 8.123]], "O": [[6.025, 2.494, 2.554], [3.856, 4.47, 8.712], [7.823, 3.637, 0.578], [8.642, 6.024, 6.409], [4.878, 10.61, 2.22], [7.727, 1.274, 6.691], [8.548, 1.555, 2.68], [3.137, 3.24, 6.375], [1.15, 5.69, 2.21], [3.994, 8.294, 0.681], [5.334, 2.069, 7.788], [2.254, 3.471, 1.157], [3.177, 5.642, 0.249], [6.472, 8.287, 7.233], [5.985, 5.143, 10.355], [7.545, 6.745, 3.803], [0.583, 5.374, 7.29], [5.06, 7.679, 4.999], [3.103, 6.278, 6.708], [9.704, 8.789, 9.564], [5.495, 7.409, 9.503], [10.26, 3.633, 1.93], [5.352, 4.892, 4.414], [1.011, 1.488, 2.244], [1.514, 4.125, 9.163], [10.219, 0.103, 7.84], [7.29, 0.039, 1.092], [10.127, 6.981, 4.642], [6.166, 7.157, 1.838], [8.347, 8.907, 5.884], [6.988, 10.668, 4.358], [4.933, 4.771, 1.796], [5.533, 2.333, 5.309], [8.676, 1.421, 9.569], [10.566, 6.255, 10.121], [7.116, 10.108, 8.573], [9.157, 6.665, 1.317], [5.183, 10.542, 6.257], [10.548, 9.973, 4.524], [6.031, 2.344, 10.329], [7.746, 8.387, 0.276], [2.39, 3.854, 3.73], [7.198, 3.803, 8.282], [3.439, 2.231, 10.315], [7.515, 3.836, 5.525], [2.587, 0.804, 5.342], [5.767, 5.811, 7.256], [0.611, 2.267, 7.099], [8.042, 6.613, 8.843], [2.43, 10.668, 0.779], [3.694, 6.659, 2.897], [10.225, 10.496, 0.783], [10.253, 4.388, 4.483], [3.306, 0.725, 8.01], [1.505, 9.376, 9.365], [7.729, 4.231, 3.165], [4.852, 10.432, 9.953], [0.84, 1.596, 10.086], [9.619, 3.632, 9.059], [0.871, 8.217, 1.26], [10.081, 7.848, 7.337], [1.44, 9.541, 6.902], [4.062, 8.745, 7.923], [10.671, 1.764, 4.41], [8.77, 9.048, 2.903]], "Ta": [[0.635, 3.147, 3.329], [8.597, 5.247, 4.631], [6.518, 0.623, 2.656], [4.065, 1.47, 6.321], [2.538, 4.598, 7.443], [7.035, 10.34, 6.335], [10.446, 1.891, 8.713], [4.85, 6.672, 0.392], [4.761, 7.272, 6.815], [5.474, 6.495, 3.577], [2.859, 5.013, 2.269]], "Zr": [[8.406, 10.211, 10.259], [0.701, 0.517, 5.957], [10.077, 0.242, 2.746]]}}, "run_times": ["melt and quench on the learned potential PET-MAD-S 1.6 (with VASP's single points, to correct its pressure), 6 runs (99 to 102 atoms): 6,418 to 7,974 s each on 4 vCPUs (AMD EPYC, Intel Xeon).", "r²SCAN+rVV10 relaxation in VASP, 6 runs (99 to 102 atoms): 288 to 785 s each on 16 vCPUs (AMD EPYC, Intel Xeon).", "r²SCAN response to a field in VASP, 4 runs (99 to 102 atoms): 819 to 1,382 s each on 16 vCPUs (AMD EPYC, Intel Xeon).", "r²SCAN+rVV10 force constants in VASP, 4 runs (99 to 102 atoms): 507 to 552 s each on 16 vCPUs (AMD EPYC).", "r²SCAN+rVV10 elastic constants in VASP, 6 runs (99 to 102 atoms): 771 to 1,147 s each on 16 vCPUs (AMD EPYC, Intel Xeon).", "HSE06 levels in VASP, 4 runs (99 to 102 atoms): 159 to 299 s each on 16 vCPUs (AMD EPYC, Intel Xeon).", "r²SCAN optical spectrum in VASP, 4 runs (99 to 102 atoms): 409 to 680 s each on 16 vCPUs (AMD EPYC, Intel Xeon)."]}